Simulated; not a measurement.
{"formula": "YBi3V4O16", "space_group": "C222", "property": "Seebeck coefficient against doping and temperature", "of": {"carriers": "electrons"}, "method": {"name": "Boltzmann equation at a constant relaxation time, on r²SCAN's bands with spin–orbit coupling", "program": "The DFT code and BoltzTraP2 26.3.1", "known_error": "In our only tests with gaps over 1 eV in r²SCAN, on three oxides and TiCoSb, whose gaps reach 2.2 eV, it fell short of all 14 measured coefficients, typically by a third. Our checks add no k-points between the lines that a note describes, so a value can occasionally be off by several times what they show, above all where many bands cross near an edge, as in a supercell."}, "notes": ["Each mass is that of one parabolic band with as many electrons and the same conductivity or Seebeck coefficient.", "While one sign of carrier conducts, the coefficient depends on how the relaxation time changes with energy, and not on its length. The second set of values has scattering in proportion to the density of states, which in doped crystals missed measurements by more, nearly always falling short, and sometimes had the wrong sign.", "The highest power factor is sought among the dopings of 10¹⁷ to 10²¹ per cm³ that give the coefficient the carriers' own sign, and leave the Fermi level within 0.5 eV of the gap.", "Doping only moves the Fermi level in the static crystal's bands, which is crude at 10²¹ per cm³. Phonon drag and polarons are left out, and whether the crystal can be so doped or so heated isn't calculated.", "The remaining notes are on the crystal's structure and ground state.", "With spin–orbit coupling a gap in r²SCAN is usually too narrow, so it needn't be nearer the real one than the gap without."], "caution": "Some of these results are doubtful; see the notes after them.", "values": {"net_doping_per_cm3": [1e+18, 1e+19, 1e+20, 1e+21], "seebeck_coefficient_microvolt_per_K": {"300 K": [-685, -486, -289, -92], "600 K": [-737, -539, -340, -141], "900 K": [-765, -567, -368, -168]}, "seebeck_coefficient_with_scattering_by_density_of_states_microvolt_per_K": {"300 K": [-685, -487, -292, -104], "600 K": [-733, -534, -335, -128], "900 K": [-750, -552, -353, -147]}, "seebeck_coefficient_by_axis_microvolt_per_K": {"a": {"300 K": [-684, -486, -288, -92], "600 K": [-737, -538, -340, -141], "900 K": [-765, -566, -368, -168]}, "b": {"300 K": [-696, -498, -299, -92], "600 K": [-735, -536, -337, -132], "900 K": [-759, -561, -362, -160]}, "c": {"300 K": [-658, -460, -264, -104], "600 K": [-765, -567, -371, -193], "900 K": [-816, -617, -420, -226]}}, "conductivity_over_relaxation_time_1e18_per_ohm_m_s": {"300 K": [0.013, 0.13, 1.3, 12], "600 K": [0.012, 0.12, 1.1, 11], "900 K": [0.01, 0.1, 1.0, 9.4]}, "conductivity_over_relaxation_time_by_axis_1e18_per_ohm_m_s": {"a": {"300 K": [0.034, 0.34, 3.3, 30], "600 K": [0.03, 0.3, 3.0, 28], "900 K": [0.027, 0.27, 2.6, 25]}, "b": {"300 K": [0.0042, 0.042, 0.42, 4.1], "600 K": [0.0038, 0.038, 0.38, 3.6], "900 K": [0.0033, 0.033, 0.33, 3.0]}, "c": {"300 K": [0.00075, 0.0075, 0.071, 0.53], "600 K": [0.00067, 0.0066, 0.066, 0.67], "900 K": [0.00071, 0.0071, 0.071, 0.75]}}, "fermi_level_above_the_conduction_band_bottom_eV": {"300 K": [-0.15, -0.09, -0.03, 0.06], "600 K": [-0.35, -0.23, -0.1, 0.05], "900 K": [-0.55, -0.37, -0.19, 0.01]}, "conductivity_mass_in_electron_masses": {"300 K": [2.2, 2.2, 2.2, 2.4], "600 K": [2.4, 2.4, 2.5, 2.6], "900 K": [2.8, 2.8, 2.8, 3.0]}, "seebeck_mass_in_electron_masses": {"300 K": [4.4, 4.4, 4.3, 3.3], "600 K": [3.3, 3.3, 3.2, 2.8], "900 K": [2.7, 2.7, 2.7, 2.4]}, "highest_power_factor_over_relaxation_time_1e10_W_per_m_K2_s": {"300 K": 14, "600 K": 23, "900 K": 27}, "doping_at_that_power_factor_per_cm3": {"300 K": 4e+20, "600 K": 6e+20, "900 K": 8e+20}, "seebeck_coefficient_at_that_power_factor_microvolt_per_K": {"300 K": -178, "600 K": -180, "900 K": -185}, "gap_of_these_bands_eV": 2.84}, "structure": {"cell": {"a": 6.401, "b": 10.256, "c": 10.285}, "sites": [["Y", "2a", 0, 0, 0], ["Bi", "2c", 0.5, 0, 0.5], ["Bi", "4k", 0.25, 0.25, 0.2472], ["V", "2b", 0, 0.5, 0], ["V", "2d", 0, 0, 0.5], ["V", "4k", 0.25, 0.25, 0.7556], ["O", "8l", 0.0811, 0.1574, 0.8463], ["O", "8l", 0.0814, 0.3408, 0.6635], ["O", "8l", 0.17, 0.0911, 0.4093], ["O", "8l", 0.174, 0.4106, 0.0893]], "relaxed_in": "r²SCAN", "starting_structure": "a guess, made by putting other elements into another crystal's structure, and relaxing or resizing it with learned potentials"}, "ground_state": {"method": "r²SCAN", "program": "dft", "energy_above_hull_meV_per_atom": 3, "magnetic_order": "none"}, "notes_on_the_results": {"notes": ["The bands have a gap of 2.84 eV, against a gap of 3.04 eV without spin–orbit coupling.", "Within 0.3 eV of their bottom, the conduction bands have minima at a point near k = (0.61, 0, 0.25) (2 valleys, in one spin–orbit branch), at the zone-boundary point k = (0.5, 0.5, 0) (one valley, in one spin–orbit branch, 0.03 eV higher), at a point near k = (0.53, 0, 0.5) (2 valleys, in one spin–orbit branch, 0.11 eV higher), at a point near k = (0.54, 0.01, 0.5) (2 valleys, in one spin–orbit branch, 0.17 eV higher) and further off at other points. Here k is in the reciprocal axes of the conventional cell. Valleys with a barrier of under 15 meV between them count as one. Where the coupling parts the spins, a valley that is named for a point may lie beside it. Where two bands cross, the interpolation can make the crossing look like a valley.", "The sums count the calculated bands' states within 1.2 eV of the band edges, with BoltzTraP2's limit on the Fermi function's argument (fd._FD_XMAX) set to 60. For the second set, our script finds the mean squared velocity at each energy in bins of 0.005 meV, on up to eight randomly shifted k-meshes.", "BoltzTraP2 interpolated the bands from 196 k-points that symmetry leaves distinct, and misses further points near the edges by about 1 meV. The crystal's lattice planes lie up to 10.3 Å apart, so each k-point near a band edge was put on a line of 12 across the zone, at right angles to those planes. As a check, the sums were repeated with lines of half as many, and with a Fourier series that is smoother from one line to the next, each time with other random shifts. That changes the given tables of Seebeck coefficients and conductivities by 4% or less, with a coefficient's size taken as at least 86 μV/K and at most 500.", "The values without an axis are for grains of all orientations side by side. It can conduct under 5% as well along c as it does at best, so the coefficient there is of little use.", "The remaining notes are on the crystal's structure and ground state.", "Without spin–orbit coupling, a wide gap in r²SCAN of an oxide of Bi is typically within about 10% of the measured edge of absorption."]}, "run_times": {"this_property": ["r²SCAN+SOC single point with band energies, 2 runs (24 atoms, 32 k-points): 48 s (bands at 26 k-points) and 2.9 min (bands at 79 k-points) on 16 vCPUs (Intel Xeon).", "r²SCAN+SOC single point with band energies (24 atoms, 32 k-points, bands at 121 k-points): 2.9 min on 16 vCPUs (Intel Xeon).", "BoltzTraP2, band interpolation and Boltzmann transport, 3 runs (24 atoms, 40 bands): from 43 s (102 irreducible k-points) to 49 s (196 irreducible k-points) on 4 vCPUs (AMD EPYC), summing to 2.3 min.", "BoltzTraP2, band interpolation and search for valleys (24 atoms, 40 bands, 81 irreducible k-points): 2 s on 4 vCPUs (AMD EPYC).", "Together these used 1.9 vCPU-hours."]}}